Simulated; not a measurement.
{"conductor": "HfN (rock salt)", "space_group": "Fm-3m (225)", "shape": "a free-standing (100) film", "atoms_in_the_bare_cut's_repeat": "Hf6N6", "nominal_thickness_nm_at_r²SCAN's_lattice": 1.35, "series": ["The (100) films of HfN (rock salt)"], "about": "The ballistic conductance counts the channels that are open along the current, with the atoms at rest. It's the most that this perfect periodic structure could pass, with ideal contacts, and isn't a resistivity: a real line conducts far less once it's longer than a mean free path, and roughness can scatter its surface's states most.", "method": "Plane-wave PAW DFT in VASP, in r²SCAN, PBEsol, RPBE and PBEsol+SOC, at 450 eV, with the datasets N and Hf_pv, about 15 Å of vacuum and no dipole correction. The structure is r²SCAN's, and in PBEsol and RPBE it's scaled evenly to that method's own bulk volume, without being relaxed again. PBEsol+SOC adds spin–orbit coupling to PBEsol's converged potential, without further self-consistency. The self-consistent run, which gives the work function, has a Gaussian smearing of 0.06 eV, and k-points that span 60 Å or more. In its fixed potential we took the bands and their slopes at 375 k-points in r²SCAN, on a mesh that is 2 times as fine near the Fermi level. Our own script then continued each level linearly across its cell of that mesh, found the chemical potential at 300 K, and averaged the number of open channels over the electrons' energies. The bulk's values are calculated likewise, along the same direction. The nominal thickness is that of a layer that holds the conductor's atoms at the bulk's mean volume for an atom. The excess energy is at 0 K, over as much of the bulk crystal as its atoms make. 1 fΩ m² is 10⁻¹⁵ Ω m², and one quantum is 77.5 µS.", "structure_found_by": "It's a flat cut through the crystal. It keeps r²SCAN's bulk lattice along its plane, in the shortest repeat. PBEsol relaxed all its atoms, both as cut and from a shaken start with no symmetry. The shaken one ended no lower, to within 5 meV, so r²SCAN then relaxed the other. Longer repeats and other packings weren't searched, so it needn't be the lowest form, and a real film might reconstruct or break up. r²SCAN's relaxation has 0.1 eV of smearing, and k-points that span 40 Å or more. With those it also tried a start with parallel moments and one with mixed signs. No moment of 0.1 μB stayed that lowers the cell by 3 meV, so the final runs start with no spin.", "tests": "Our sums gave free electrons' exact conductance within 1% in one, two and three dimensions, but they can miscount at a node or a small gap, usually upwards, unless the mesh there is very fine. Several metals' bulk conductances are within about 1% of those that a second code, our DFT code, gave by another method, and CoSi's and CuAl2's within 3%. A finer mesh moved most tested bulks' by at most about 1%. In seven films, of Cu, Ru, Mo, NiAl, MoP, CoSi and NbAs, a cutoff of 600 eV, 5 Å more vacuum, denser k-points or a finer mesh for the bands moved r²SCAN's conductance by at most 1.1%, its excess energy by 0.4% and its work function by 0.03 eV (0.7%). ", "lab_check": "The conductance hasn't been checked against measurements. The work functions missed our check, on 24 clean faces of ten elements, in films of 1.5 nm or more, against Derry, Kern and Worth's recommended values (as arXiv:1902.07811 quotes them). On average r²SCAN's were 0.28 eV (5.9%) off, PBEsol's 0.20 eV (4.2%) and RPBE's 0.41 eV (8.7%), mostly too low, where our mark was 5%. Their changes between faces were 38 to 43% off, against a mark of 35%, though about 89% had the right sign.", "results": {"r²SCAN": {"ballistic_conductance_along": {"[011]": {"in_quanta_of_2e2_over_h_per_nm_of_width": 15.7, "per_area_of_the_cross_section_per_fOhm_m2": 0.899, "the_bulk's_per_fOhm_m2": 1.15, "over_the_bulk's": 0.779, "quanta_with_the_chemical_potential_shifted_by_eV": {"-0.2": 15.8, "-0.1": 15.7, "+0.1": 16.0, "+0.2": 16.2}, "conductivity_over_the_bulk's_if_all_states_had_one_lifetime": 0.715}, "[001]": {"in_quanta_of_2e2_over_h_per_nm_of_width": 14.4, "per_area_of_the_cross_section_per_fOhm_m2": 0.827, "the_bulk's_per_fOhm_m2": 1.07, "over_the_bulk's": 0.772, "quanta_with_the_chemical_potential_shifted_by_eV": {"-0.2": 14.7, "-0.1": 14.6, "+0.1": 14.6, "+0.2": 14.6}, "conductivity_over_the_bulk's_if_all_states_had_one_lifetime": 0.715}}, "density_of_states_at_the_chemical_potential_per_eV_and_atom_of_the_conductor": 0.25, "the_bulk's_density_of_states": 0.293, "work_function_eV": 2.09, "excess_energy_eV_per_atom": 0.173, "excess_energy_per_nominal_surface_J_m2": 1.64}, "PBEsol": {"lengths_scaled_by": 0.9955, "ballistic_conductance_along": {"[011]": {"in_quanta_of_2e2_over_h_per_nm_of_width": 16.1, "per_area_of_the_cross_section_per_fOhm_m2": 0.926, "the_bulk's_per_fOhm_m2": 1.17, "over_the_bulk's": 0.792, "quanta_with_the_chemical_potential_shifted_by_eV": {"-0.2": 16.5, "-0.1": 16.2, "+0.1": 16.4, "+0.2": 16.6}, "conductivity_over_the_bulk's_if_all_states_had_one_lifetime": 0.731}, "[001]": {"in_quanta_of_2e2_over_h_per_nm_of_width": 14.8, "per_area_of_the_cross_section_per_fOhm_m2": 0.852, "the_bulk's_per_fOhm_m2": 1.08, "over_the_bulk's": 0.79, "quanta_with_the_chemical_potential_shifted_by_eV": {"-0.2": 15.3, "-0.1": 15.0, "+0.1": 14.8, "+0.2": 14.9}, "conductivity_over_the_bulk's_if_all_states_had_one_lifetime": 0.731}}, "density_of_states_at_the_chemical_potential_per_eV_and_atom_of_the_conductor": 0.252, "the_bulk's_density_of_states": 0.297, "work_function_eV": 2.32, "excess_energy_eV_per_atom": 0.178, "excess_energy_per_nominal_surface_J_m2": 1.7}, "RPBE": {"lengths_scaled_by": 1.0108, "ballistic_conductance_along": {"[011]": {"in_quanta_of_2e2_over_h_per_nm_of_width": 15.7, "per_area_of_the_cross_section_per_fOhm_m2": 0.889, "the_bulk's_per_fOhm_m2": 1.13, "over_the_bulk's": 0.786, "quanta_with_the_chemical_potential_shifted_by_eV": {"-0.2": 15.9, "-0.1": 15.7, "+0.1": 16.0, "+0.2": 16.4}, "conductivity_over_the_bulk's_if_all_states_had_one_lifetime": 0.727}, "[001]": {"in_quanta_of_2e2_over_h_per_nm_of_width": 14.4, "per_area_of_the_cross_section_per_fOhm_m2": 0.816, "the_bulk's_per_fOhm_m2": 1.04, "over_the_bulk's": 0.783, "quanta_with_the_chemical_potential_shifted_by_eV": {"-0.2": 14.7, "-0.1": 14.6, "+0.1": 14.5, "+0.2": 14.7}, "conductivity_over_the_bulk's_if_all_states_had_one_lifetime": 0.727}}, "density_of_states_at_the_chemical_potential_per_eV_and_atom_of_the_conductor": 0.268, "the_bulk's_density_of_states": 0.315, "work_function_eV": 2.08, "excess_energy_eV_per_atom": 0.135, "excess_energy_per_nominal_surface_J_m2": 1.25}, "PBEsol+SOC": {"lengths_scaled_by": 0.9955, "ballistic_conductance_along": {"[011]": {"in_quanta_of_2e2_over_h_per_nm_of_width": 15.6, "per_area_of_the_cross_section_per_fOhm_m2": 0.895, "the_bulk's_per_fOhm_m2": 1.15, "over_the_bulk's": 0.781, "quanta_with_the_chemical_potential_shifted_by_eV": {"-0.2": 16.0, "-0.1": 15.5, "+0.1": 16.1, "+0.2": 16.5}, "conductivity_over_the_bulk's_if_all_states_had_one_lifetime": 0.729}, "[001]": {"in_quanta_of_2e2_over_h_per_nm_of_width": 14.3, "per_area_of_the_cross_section_per_fOhm_m2": 0.824, "the_bulk's_per_fOhm_m2": 1.05, "over_the_bulk's": 0.786, "quanta_with_the_chemical_potential_shifted_by_eV": {"-0.2": 14.8, "-0.1": 14.5, "+0.1": 14.5, "+0.2": 14.8}, "conductivity_over_the_bulk's_if_all_states_had_one_lifetime": 0.729}}, "density_of_states_at_the_chemical_potential_per_eV_and_atom_of_the_conductor": 0.235, "the_bulk's_density_of_states": 0.295}}, "agreement_on_the_conductance_per_area": {"[011]": {"range_across_methods_as_percent_of_their_mean": 4, "it_is": "below the bulk's in every method"}, "[001]": {"range_across_methods_as_percent_of_their_mean": 4, "it_is": "below the bulk's in every method"}}, "inside_the_film": {"about": "In r²SCAN. The shares of the conductance along [011] weigh each state by its projections on the atoms' spheres, which favour d orbitals.", "layers": 6, "spacings_of_the_top_layers_in_the_bulk_and_here_A": [[2.253, 2.232], [2.253, 2.26], [2.253, 2.248]], "percent_of_the_conductance_by_layer_from_the_top": [["HfN", 14.7], ["HfN", 20.0], ["HfN", 15.3], ["HfN", 15.3], ["HfN", 20.0], ["HfN", 14.7]]}, "structure_in_r²SCAN": {"repeat_A": [[3.1866, 0.0, 0.0], [0.0, 3.1866, 0.0]], "currents'_directions": {"[011]": [1.0, 0.0, 0.0], "[001]": [0.707, 0.707, 0.0]}, "atoms_A": [["N", 0.0, 0.0, 7.435], ["Hf", 1.593, 1.593, 7.632], ["N", 1.593, 1.593, 9.738], ["Hf", 0.0, 0.0, 9.794], ["N", 0.0, 0.0, 12.082], ["Hf", 1.593, 1.593, 11.97], ["N", 1.593, 1.593, 14.218], ["Hf", 0.0, 0.0, 14.33], ["N", 0.0, 0.0, 16.562], ["Hf", 1.593, 1.593, 16.506], ["N", 1.593, 1.593, 18.865], ["Hf", 0.0, 0.0, 18.668]]}, "run_times": ["r²SCAN relaxation of a bulk crystal, in VASP, 2 runs (2 atoms): 39 to 47 s each on 16 vCPUs (AMD EPYC, Intel Xeon).", "r²SCAN bands of a bulk crystal, in VASP (2 atoms): 215 s on 16 vCPUs (AMD EPYC).", "PBEsol relaxation of a bulk crystal, in VASP, 2 runs (2 atoms): 14 to 15 s each on 16 vCPUs (AMD EPYC, Intel Xeon).", "PBEsol bands of a bulk crystal, in VASP (2 atoms): 119 s on 16 vCPUs (AMD EPYC).", "RPBE relaxation of a bulk crystal, in VASP, 2 runs (2 atoms): 7 to 13 s each on 16 vCPUs (AMD EPYC).", "RPBE bands of a bulk crystal, in VASP (2 atoms): 96 s on 16 vCPUs (Intel Xeon).", "PBEsol bands with spin–orbit coupling of a bulk crystal, in VASP (2 atoms): 427 s on 16 vCPUs (Intel Xeon).", "PBEsol relaxation of a film, in VASP, 2 runs (12 atoms): 175 to 632 s each on 16 vCPUs (AMD EPYC).", "r²SCAN relaxation of a film, in VASP (12 atoms): 740 s on 16 vCPUs (Intel Xeon).", "r²SCAN single point of a film, in VASP, 2 runs (12 atoms): 504 to 1,650 s each on 16 vCPUs (AMD EPYC).", "r²SCAN bands of a film, in VASP (12 atoms): 1,414 s on 16 vCPUs (AMD EPYC).", "r²SCAN single point of a bulk crystal, in VASP (2 atoms): 93 s on 16 vCPUs (AMD EPYC).", "PBEsol bands of a film, in VASP (12 atoms): 1,045 s on 16 vCPUs (AMD EPYC).", "PBEsol single point of a bulk crystal, in VASP (2 atoms): 36 s on 16 vCPUs (AMD EPYC).", "RPBE bands of a film, in VASP (12 atoms): 775 s on 16 vCPUs (Intel Xeon).", "RPBE single point of a bulk crystal, in VASP (2 atoms): 34 s on 16 vCPUs (Intel Xeon).", "PBEsol bands with spin–orbit coupling of a film, in VASP (12 atoms): 3,417 s on 16 vCPUs (AMD EPYC)."]}